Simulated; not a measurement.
{"formula": "Cu2ZnSnTe3Se", "space_group": "Cm", "property": "effective masses", "method": {"name": "HSE06 with spin–orbit coupling and without phonons, as the bare bands' conductivity masses, averaged over each edge's carriers at 300 K", "program": "dft"}, "notes": ["Coordinates of k are in the reciprocal axes of the conventional cell.", "The remaining notes are on the crystal's structure and ground state.", "r²SCAN+rVV10 puts Cu's and Ag's filled d levels too high, so such a compound's gap is typically 0.6 to 1.1 eV too narrow, and can close."], "caution": "Some of these results are doubtful; see the notes after them.", "values": {"electron_mass_mₑ": 0.23, "electron_mass_in_the_lightest_direction_mₑ": 0.18, "electron_mass_in_the_heaviest_direction_mₑ": 0.28, "electron_density_of_states_mass_mₑ": 0.21, "effective_density_of_conduction_states_at_300_K_per_cm3": 2.4e+18, "hole_mass_mₑ": 0.37, "hole_mass_in_the_lightest_direction_mₑ": 0.2, "hole_mass_in_the_heaviest_direction_mₑ": 0.93, "hole_density_of_states_mass_mₑ": 0.39, "effective_density_of_valence_states_at_300_K_per_cm3": 6e+18}, "structure": {"cell": {"a": 8.442, "b": 8.486, "c": 7.314, "beta": 125.14}, "sites": [["Cu", "4b", 0, 0.2371, 0], ["Zn", "2a", 0.48, 0, 0.4783], ["Sn", "2a", 0.0041, 0, 0.4831], ["Te", "2a", 0.599, 0, 0.2122], ["Te", "4b", 0.1305, 0.2619, 0.7618], ["Se", "2a", 0.1216, 0, 0.2208]], "relaxed_in": "r²SCAN+rVV10", "starting_structure": "a calculated one from the Open Quantum Materials Database"}, "ground_state": {"method": "r²SCAN+rVV10", "program": "dft", "energy_above_hull_meV_per_atom": 42, "magnetic_order": "none"}, "notes_on_the_results": {"notes": ["Electrons at 300 K, from the DFT code's levels in HSE06, with spin–orbit coupling. The sums are on a k-mesh of 33,600 points, which is filled where there are carriers. HSE06's levels were found at 281 distinct points, and give a gap of 0.25 eV. The electrons lie in one valley at the zone-boundary point k = (1, 0, −0.5). Another minimum is 0.13 eV further from the gap, in one valley at Γ.", "Over all their valleys, the conductivity mass is 0.18 mₑ at 5° from a, 0.26 at 5° from the normal to the ab plane and 0.28 along b, with a harmonic mean of 0.23. The density-of-states mass is 0.21 mₑ, and so the complexity factor is 0.9, which is that mass over the conductivity mass's harmonic mean in all three directions, both unrounded, to the power 3/2. Among the calculated states within 0.1 eV of the edge and the valleys within 0.2 eV, the next band lies at least 1.53 eV higher at the same wavevector.", "HSE06 can misplace one valley against another by 0.1 eV. The assured values, the least that are left with any one moved that far, though none beyond 0.2 eV is moved towards the edge, are 0.21 mₑ for the density-of-states mass and 0.9 for the complexity factor. With such a move either way, of the farther valleys too, or with none, the conductivity mass is estimated at 0.17 to 0.18 mₑ in whichever direction is then lightest, and 0.25 to 0.28 in the heaviest.", "By our limits, HSE06 was made self-consistent on a thinned k-mesh here. In our tests such a mesh left light masses up to 7% off where the direct gap was under 0.8 eV.", "The least direct gap is only 0.38 eV. Light masses often go nearly as that gap, and then share HSE06's error in it. Their mean at 300 K can be well above the mass at the edge itself.", "Holes at 300 K, from the DFT code's levels in HSE06, with spin–orbit coupling. The sums are on a k-mesh of 45,696 points, which is filled where there are carriers. HSE06's levels were found at 638 distinct points, and give a gap of 0.25 eV. The holes lie in one valley that takes in k = (0, 0.04, 0) and the points equivalent to it. At the edge the first two levels, usually one band's two spins, lie 0.03 eV apart. The density-of-states mass allows for that, and the distance to the next band is taken from their mean.", "Over all their valleys, the conductivity mass is 0.20 mₑ at 25° from a, 0.52 at 25° from the normal to the ab plane and 0.93 along b, with a harmonic mean of 0.37. The density-of-states mass is 0.39 mₑ, and so the complexity factor is 1.1, which is that mass over the conductivity mass's harmonic mean in all three directions, both unrounded, to the power 3/2. Among the calculated states within 0.1 eV of the edge, the next band lies at least 0.06 eV lower at the same wavevector."], "on_the_method": {"known_error": "We have no test on so narrow a gap, and in our tests on 15 crystals without moments and with gaps over 1 eV, HSE06's electron masses were typically 10% from the measured ones, while holes' are less sure."}}, "run_times": {"this_property": ["HSE06 single point with band energies, 2 runs (8 atoms, 75 k-points): 2.2 min (bands at 3 k-points) and 2.5 min (bands at 5 k-points) on 16 vCPUs (AMD EPYC).", "HSE06 single point (8 atoms, 75 k-points): 74 s on 16 vCPUs (AMD EPYC).", "r²SCAN single point with band energies, 2 runs (8 atoms, 32 k-points, bands at 88 k-points): 35 to 36 s each on 4 vCPUs (AMD EPYC).", "HSE06+SOC single point with band energies, 99 runs (8 atoms, 32 k-points): from 6.3 min (bands at 1 k-point) to 17 min (bands at 9 k-points) on 16 vCPUs, summing to 22 h.", "Together these used 351 vCPU-hours."]}}